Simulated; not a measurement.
{"formula": "BaMgZnSi2", "space_group": "I-4m2", "property": "electric field gradients and quadrupole couplings", "method": {"name": "r²SCAN", "program": "dft", "known_error": "In our tests on 74 crystals, 83 quadrupole couplings of various elements lay typically 10% from the measured ones, and within 25% four times in five, though small ones can be far off."}, "notes": ["The gradients are for atoms at rest. Vzz is the tensor's principal value of largest size. A coupling is the size of eQVzz/h, for the isotope's tabulated quadrupole moment Q (Stone, IAEA, INDC(NDS)-0833, 2021)."], "caution": "Some of these results are doubtful; see the notes after them.", "values": {"sites": {"Ba": {"Vzz_1e21_V_per_m2": 7.76, "asymmetry": 0.0, "isotope": "137Ba", "quadrupole_coupling_size_MHz": 44.3, "highest_NQR_line_MHz": 22.1}, "Mg": {"Vzz_1e21_V_per_m2": -0.59, "asymmetry": 0.0, "isotope": "25Mg", "quadrupole_coupling_size_MHz": 2.85, "highest_NQR_line_MHz": 0.854}, "Zn": {"Vzz_1e21_V_per_m2": -0.99, "asymmetry": 0.0, "Vzz_axis": "along c", "isotope": "67Zn", "quadrupole_coupling_size_MHz": 2.92, "highest_NQR_line_MHz": 0.877}, "Si": {"Vzz_1e21_V_per_m2": -4.13, "asymmetry": 0.41}}}, "structure": {"cell": {"a": 4.559, "c": 10.609}, "sites": [["Ba", "2a", 0, 0, 0], ["Mg", "2c", 0, 0.5, 0.25], ["Zn", "2d", 0, 0.5, 0.75], ["Si", "4e", 0, 0, 0.385]], "relaxed_in": "r²SCAN", "starting_structure": "a calculated one from the Open Quantum Materials Database"}, "ground_state": {"method": "r²SCAN", "program": "dft", "energy_above_hull_meV_per_atom": 15, "magnetic_order": "none"}, "notes_on_the_results": {"notes": ["At Ba, Mg and Si, a coarser mesh of k-points may change the gradient by up to a quarter, or by 0.04 × 10²¹ V/m² where it is small."]}, "run_times": {"this_property": ["r²SCAN single point with electric field gradients, 2 runs (5 atoms): 10 s (1,600 k-points) and 19 s (3,888 k-points) on 4 vCPUs (AMD EPYC)."]}}